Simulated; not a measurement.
{"formula": "Na3Cr2ZrTe6", "space_group": "C2/m", "property": "Bader charges", "method": {"name": "r²SCAN+rVV10, with Bader's analysis of the density", "program": "our DFT code", "known_error": "In our tests on over 100 crystals, our DFT code's and VASP's mean charges of an element differed by 0.01 e in the median, and by about 0.3 e at most, in perchlorates, where our DFT code's match a calculation with all the electrons."}, "notes": ["A Bader charge is not an oxidation state: in a salt it's usually smaller, and in an alloy it also counts how the atoms share the space.", "Our own script averages the atoms' charges, and gives any maximum of the density on a bond between two like atoms of a non-metal or metalloid to those atoms.", "Electrons between the atoms, as in an electride, count as an atom's unless the density has a maximum there.", "The values leave out spin–orbit coupling.", "The remaining notes are on the crystal's structure and ground state.", "r²SCAN+rVV10 can give a metal moments that are too large, or that the real one lacks, and can choose the wrong order.", "r²SCAN puts the magnetic metals Cr, Fe and Co too low in energy beside many of their compounds, so this crystal's energy above the hull may be too high."], "structure": {"cell": {"a": 7.146, "b": 12.367, "c": 7.753, "beta": 108.02}, "sites": [["Na", "2a", 0, 0, 0], ["Na", "4g", 0, 0.3368, 0], ["Cr", "4h", 0, 0.1671, 0.5], ["Zr", "2d", 0, 0.5, 0.5], ["Te", "4i", 0.2276, 0, 0.7132], ["Te", "8j", 0.2427, 0.3284, 0.7139]], "relaxed_in": "r²SCAN+rVV10", "starting_structure": "a calculated one from the Alexandria database"}, "values": {"mean_charges_e": {"Na": 0.84, "Cr": 1.03, "Zr": 1.84, "Te": -1.07}, "mean_basin_volumes_Å3": {"Na": 10.0, "Cr": 13.1, "Zr": 15.2, "Te": 42.4}}, "ground_state": {"method": "r²SCAN+rVV10", "program": "our DFT code", "energy_above_hull_meV_per_atom": 36, "magnetic_order": "ferromagnetic"}, "notes_on_the_results": {"notes": ["The remaining notes are on the crystal's structure and ground state.", "The ground state's Fermi level lies about 0.2 eV above a gap of about 0.4 eV, with 1 electron between them for every 12 atoms."]}, "run_times": {"this_property": ["Our DFT code, r²SCAN+rVV10 single point with Bader charges (12 atoms, 336 k-points, spin-polarised): 2.5 min on 16 vCPUs (Intel Xeon)."]}}